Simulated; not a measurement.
{"material": "Cu₃Au(111) on BiOCl(001) (matlockite structure)", "family": "metal films on oxides and halides", "design": {"metal": "Cu3Au(111)", "substrate": "BiOCl(001)"}, "interface": "Cu₃Au(111) on BiOCl(001) (matlockite structure)", "metal_structure": "L1₂", "model": "A clean film on a clean face, at 0 K. It is strained to a common cell with at least six of its atoms to a layer, and never to a smaller one or a multiple of that, even where the two lattices match, so it usually meets the face at many different sites. The work of adhesion is the work to part them, or twice the metal's surface energy if that is less. The contact angle follows from it by the Young–Dupré equation.", "method": "r²SCAN+rVV10 with PAW at 450 eV, in the DFT code. The learned potential PET-MAD searched for the face's reconstruction and the film's placing, and DFT relaxed the lowest that it found, with the ceramic's lower half held and the film's outer layers rigid. There is no dipole correction. Each material's crystal and surface energy, and an insulator's band edges, were calculated once beforehand, and aren't among this design's timed runs.", "check_against_measurements": {"summary": "The work of adhesion was compared with published wetting, mostly read at second hand (Harding 1970, Ogino 1973, Li 1992, Gladkikh 2015, and others). Nearly all is of liquid drops, whose works were divided by 0.78, the median ratio of the liquids' measured tensions to the calculated surface energies. On 46 pairs, changes were 0.73 J/m² off, against 0.84 for predicting none, but changes of substrate alone were no better than predicting none, and Fe, Co and Ni on silica came out about 1 J/m² too low. So the least change is supported only for a change of metal. A single contact angle, fitted to all pairs, does better, at 0.60. Pairs that reacted in the laboratory were left out, though some are allowed here, such as Ti on MgO. The angle was not scored, and the height and the barrier are unchecked. Three pairs that were found later, on Y₂O₃ and BaTiO₃, were missed by 0.4 to 0.6 J/m², and leave those figures nearly as they are. Only 16 of the listed crystals were compared, so the rest are unchecked, as are films of Sb, Bi and compounds.", "properties": {"work of adhesion": {"bar": "missed, with an error in a change of 0.73 J/m² where at most 0.45 was allowed, and 73% of signs right where 80% were needed", "least_change_taken_as_resolved": "0.8 J/m²"}}, "failed": {"a work of adhesion's change between two substrates": "an error in a change of 0.68 J/m², against a bar of 0.45 and 0.60 for predicting no change"}}, "known_limit": "The work to part is the strained film's, while the metal's surface energy is the unstrained one. The contact angle, the cap on the work of adhesion and any interface energy therefore mix the two, and may be biased where the strain changes the film's area by over 5%, as it does in this cell. The size of that bias wasn't calculated.", "warnings": ["A barrier below about 1 eV may be no barrier at all, since r²SCAN's Fermi level stops near its own conduction edge, which lies up to 0.8 eV below HSE06's.", "There is no spin–orbit coupling, which weakens the bonds of metallic bismuth, and lowers the conduction edge of a compound of lead or bismuth.", "The film is perfectly ordered, and none of its elements is let gather at a face. Its contact angle is only formal."], "work_of_adhesion_J_per_m2": 0.42, "work_to_part_J_per_m2": 0.42, "work_to_part_before_sides_relax_J_per_m2": 0.44, "work_to_part_by_PET_MAD_J_per_m2": 0.26, "given_back_as_sides_relax_J_per_m2": {"film": 0.01, "ceramic": 0.01}, "contact_angle_degrees": 138, "metal_surface_energy_J_per_m2": 1.63, "ceramic_surface_energy_mean_of_both_faces_J_per_m2": 0.21, "first_layer_above_highest_ceramic_atom_angstrom": 2.69, "first_layer_to_nearest_ceramic_atom": {"Au–Cl": {"least_angstrom": 3.11, "mean_angstrom": 3.21, "film_atoms": 3, "film_atoms_near_the_least": 3, "near_means_within_angstrom": 0.35}, "Au–Bi": {"least_angstrom": 4.3, "mean_angstrom": 4.38, "film_atoms": 3, "film_atoms_near_the_least": 3, "near_means_within_angstrom": 0.35}, "Au–O": {"least_angstrom": 5.34, "mean_angstrom": 5.39, "film_atoms": 3, "film_atoms_near_the_least": 3, "near_means_within_angstrom": 0.35}, "Cu–Cl": {"least_angstrom": 2.61, "mean_angstrom": 3.18, "film_atoms": 9, "film_atoms_near_the_least": 3, "near_means_within_angstrom": 0.35}, "Cu–Bi": {"least_angstrom": 4.19, "mean_angstrom": 4.44, "film_atoms": 9, "film_atoms_near_the_least": 7, "near_means_within_angstrom": 0.35}, "Cu–O": {"least_angstrom": 5.41, "mean_angstrom": 5.55, "film_atoms": 9, "film_atoms_near_the_least": 9, "near_means_within_angstrom": 0.35}}, "in_the_top_angstrom_of_a_cell_of_the_bare_face": "1 Cl", "area_angstrom2": 75.5, "film_principal_strains": [0.046, 0.0065], "angle_as_laid_between_film_shortest_in_plane_bond_and_face_shortest_repeat_degrees": 14.0, "k_mesh": [5, 2, 1], "electron_barrier_with_HSE06_edges_eV": 0.02, "ceramic_HSE06_gap_on_its_mesh_eV": 3.64, "barrier_range_over_the_middle_atoms_eV": 0.14, "barrier_definition": "The bulk's HSE06 conduction edge, lined up on the electrostatic potential at the slab's middle atoms, less the slab's r²SCAN+rVV10 Fermi level. The range is the span of those atoms' line-ups. That span is between single sites of a thin, relaxed slab, and isn't the mean's error. In 173 test designs the innermost atoms alone moved the mean by at most about 0.25 eV.", "bulk_HSE06_and_r2SCAN_edges_seconds_on_16_CPUs": 21, "crystals": ["BiOCl is indexed in P4/nmm, with a = 3.887 Å, c = 7.375 Å, as DFT relaxed it. It started from the Crystallography Open Database's entry 4509949, which PET-MAD relaxed first.", "Cu₃Au is indexed in Pm-3m, with a = 3.716 Å, as DFT relaxed it. It started from the Crystallography Open Database's entry 9013496, which PET-MAD relaxed first."], "structure_relaxed_by_PET_MAD": {"cell_angstrom": [[3.887, 3.887, 0.0], [-7.774, 11.661, 0.0], [0.0, 0.0, 32.753]], "elements": ["Cl", "Cl", "Cl", "Cl", "Cl", "Bi", "Bi", "Bi", "Bi", "Bi", "O", "O", "O", "O", "O", "O", "O", "O", "O", "O", "Bi", "Bi", "Bi", "Bi", "Bi", "Cl", "Cl", "Cl", "Cl", "Cl", "Cl", "Cl", "Cl", "Cl", "Cl", "Bi", "Bi", "Bi", "Bi", "Bi", "O", "O", "O", "O", "O", "O", "O", "O", "O", "O", "Bi", "Bi", "Bi", "Bi", "Bi", "Cl", "Cl", "Cl", "Cl", "Cl", "Cu", "Cu", "Cu", "Cu", "Cu", "Cu", "Cu", "Cu", "Cu", "Au", "Au", "Au", "Cu", "Cu", "Cu", "Cu", "Cu", "Cu", "Cu", "Cu", "Cu", "Au", "Au", "Au", "Cu", "Cu", "Cu", "Cu", "Cu", "Cu", "Cu", "Cu", "Cu", "Au", "Au", "Au", "Cu", "Cu", "Cu", "Cu", "Cu", "Cu", "Cu", "Cu", "Cu", "Au", "Au", "Au"], "positions_angstrom": [[-1.946, 7.771, 5.5], [-1.946, 11.658, 5.5], [-5.833, 11.658, 5.5], [1.941, 3.884, 5.5], [-1.946, 3.884, 5.5], [-3.888, 9.715, 6.869], [-3.888, 13.602, 6.869], [-0.002, 1.941, 6.869], [-0.002, 5.828, 6.869], [-0.002, 9.715, 6.869], [-3.888, 7.771, 8.122], [-3.888, 11.658, 8.122], [-3.888, 15.545, 8.122], [-0.002, 3.884, 8.122], [-0.002, 7.771, 8.122], [-1.945, 9.715, 8.122], [-5.832, 9.715, 8.122], [-5.832, 13.602, 8.122], [1.942, 5.828, 8.122], [-1.945, 5.828, 8.122], [-1.946, 7.771, 9.376], [-1.946, 11.658, 9.376], [-5.833, 11.658, 9.376], [1.941, 3.884, 9.376], [-1.946, 3.884, 9.376], [-3.887, 9.717, 10.712], [-3.887, 13.604, 10.712], [-0.0, 1.943, 10.712], [0.0, 5.83, 10.712], [-3.887, 5.83, 10.712], [-1.944, 7.754, 13.012], [-1.941, 11.664, 13.0], [-5.828, 11.682, 13.017], [1.945, 3.892, 13.028], [-1.944, 3.869, 13.025], [-3.885, 9.722, 14.248], [-3.884, 13.614, 14.272], [-0.001, 1.951, 14.296], [-0.004, 5.817, 14.29], [-0.007, 9.707, 14.264], [-3.894, 7.774, 15.545], [-3.869, 11.67, 15.554], [-3.873, 15.559, 15.59], [-0.004, 3.882, 15.611], [-0.012, 7.756, 15.575], [-1.955, 9.713, 15.557], [-5.81, 9.731, 15.563], [-5.813, 13.623, 15.582], [1.939, 5.823, 15.599], [-1.959, 5.808, 15.575], [-1.958, 7.771, 16.779], [-1.936, 11.663, 16.759], [-5.815, 11.662, 16.787], [1.958, 3.881, 16.805], [-1.966, 3.891, 16.799], [-3.855, 9.722, 18.308], [-3.788, 13.674, 18.249], [0.077, 1.89, 18.294], [-0.117, 5.848, 18.307], [-0.059, 9.68, 18.197], [-6.591, 19.999, 20.994], [-1.452, 18.713, 20.996], [-7.888, 25.197, 20.826], [-5.151, 24.534, 20.958], [-3.894, 19.355, 20.98], [-10.412, 25.826, 20.918], [-4.538, 22.041, 20.861], [-3.267, 16.875, 20.872], [-5.833, 27.276, 21.009], [-7.133, 22.644, 20.892], [-1.98, 21.326, 20.899], [-8.499, 27.791, 20.892], [-5.67, 23.102, 22.986], [-4.404, 17.915, 23.017], [-7.015, 28.281, 23.02], [-8.255, 23.745, 23.011], [-3.094, 22.443, 23.016], [-1.809, 17.245, 23.017], [-7.634, 21.186, 23.028], [-2.446, 19.879, 23.028], [-8.935, 26.303, 22.969], [-6.355, 25.687, 22.981], [-5.039, 20.529, 23.001], [-3.741, 15.335, 22.988], [-4.855, 26.157, 25.108], [-3.56, 20.975, 25.108], [-10.038, 27.453, 25.108], [-6.151, 21.622, 25.108], [-0.968, 20.327, 25.108], [-7.446, 26.805, 25.108], [-6.799, 24.214, 25.108], [-5.503, 19.031, 25.108], [-8.094, 29.396, 25.108], [-4.207, 23.566, 25.108], [-2.912, 18.383, 25.108], [-9.39, 24.862, 25.108], [-6.583, 20.111, 27.253], [-1.4, 18.815, 27.253], [-7.878, 25.293, 27.253], [-5.287, 24.646, 27.253], [-3.991, 19.463, 27.253], [-10.47, 25.941, 27.253], [-4.639, 22.054, 27.253], [-3.344, 16.872, 27.253], [-5.935, 27.237, 27.253], [-7.23, 22.702, 27.253], [-2.048, 21.406, 27.253], [-8.526, 27.885, 27.253]]}, "structure_relaxed_by_DFT": {"cell_angstrom": [[3.887, 3.887, 0.0], [-7.774, 11.661, 0.0], [0.0, 0.0, 32.753]], "elements": ["Cl", "Cl", "Cl", "Cl", "Cl", "Bi", "Bi", "Bi", "Bi", "Bi", "O", "O", "O", "O", "O", "O", "O", "O", "O", "O", "Bi", "Bi", "Bi", "Bi", "Bi", "Cl", "Cl", "Cl", "Cl", "Cl", "Cl", "Cl", "Cl", "Cl", "Cl", "Bi", "Bi", "Bi", "Bi", "Bi", "O", "O", "O", "O", "O", "O", "O", "O", "O", "O", "Bi", "Bi", "Bi", "Bi", "Bi", "Cl", "Cl", "Cl", "Cl", "Cl", "Cu", "Cu", "Cu", "Cu", "Cu", "Cu", "Cu", "Cu", "Cu", "Au", "Au", "Au", "Cu", "Cu", "Cu", "Cu", "Cu", "Cu", "Cu", "Cu", "Cu", "Au", "Au", "Au", "Cu", "Cu", "Cu", "Cu", "Cu", "Cu", "Cu", "Cu", "Cu", "Au", "Au", "Au", "Cu", "Cu", "Cu", "Cu", "Cu", "Cu", "Cu", "Cu", "Cu", "Au", "Au", "Au"], "positions_angstrom": [[-1.946, 7.771, 5.5], [-1.946, 11.658, 5.5], [-5.833, 11.658, 5.5], [1.941, 3.884, 5.5], [-1.946, 3.884, 5.5], [-3.888, 9.715, 6.869], [-3.888, 13.602, 6.869], [-0.002, 1.941, 6.869], [-0.002, 5.828, 6.869], [-0.002, 9.715, 6.869], [-3.888, 7.771, 8.122], [-3.888, 11.658, 8.122], [-3.888, 15.545, 8.122], [-0.002, 3.884, 8.122], [-0.002, 7.771, 8.122], [-1.945, 9.715, 8.122], [-5.832, 9.715, 8.122], [-5.832, 13.602, 8.122], [1.942, 5.828, 8.122], [-1.945, 5.828, 8.122], [-1.946, 7.771, 9.376], [-1.946, 11.658, 9.376], [-5.833, 11.658, 9.376], [1.941, 3.884, 9.376], [-1.946, 3.884, 9.376], [-3.887, 9.717, 10.712], [-3.887, 13.604, 10.712], [0.0, 1.943, 10.712], [0.0, 5.83, 10.712], [-3.887, 5.83, 10.712], [-1.948, 7.764, 12.975], [-1.939, 11.665, 12.968], [-5.821, 11.673, 12.975], [1.948, 3.889, 12.975], [-1.95, 3.878, 12.974], [-3.884, 9.72, 14.304], [-3.877, 13.611, 14.31], [0.001, 1.946, 14.308], [-0.005, 5.821, 14.307], [-0.008, 9.712, 14.308], [-3.893, 7.774, 15.556], [-3.867, 11.668, 15.561], [-3.873, 15.559, 15.567], [-0.006, 3.881, 15.575], [-0.014, 7.758, 15.562], [-1.951, 9.717, 15.567], [-5.812, 9.729, 15.566], [-5.819, 13.618, 15.561], [1.938, 5.823, 15.564], [-1.956, 5.811, 15.562], [-1.946, 7.766, 16.813], [-1.94, 11.664, 16.799], [-5.825, 11.671, 16.814], [1.951, 3.885, 16.811], [-1.951, 3.885, 16.803], [-3.857, 9.726, 18.25], [-3.852, 13.668, 18.153], [0.053, 1.903, 18.202], [-0.095, 5.825, 18.213], [-0.031, 9.677, 18.149], [-6.587, 20.003, 20.987], [-1.444, 18.725, 20.985], [-7.884, 25.203, 20.86], [-5.16, 24.528, 20.976], [-3.886, 19.36, 20.988], [-10.369, 25.831, 20.973], [-4.539, 22.064, 20.914], [-3.255, 16.88, 20.922], [-5.837, 27.266, 20.988], [-7.14, 22.645, 20.893], [-1.98, 21.331, 20.899], [-8.478, 27.809, 20.893], [-5.683, 23.098, 23.001], [-4.397, 17.919, 23.011], [-7.003, 28.285, 23.014], [-8.267, 23.759, 22.998], [-3.095, 22.447, 23.012], [-1.808, 17.258, 23.01], [-7.634, 21.183, 23.021], [-2.45, 19.879, 23.02], [-8.923, 26.331, 22.998], [-6.35, 25.692, 22.979], [-5.044, 20.524, 22.996], [-3.752, 15.333, 22.99], [-4.858, 26.151, 25.084], [-3.563, 20.969, 25.084], [-10.041, 27.447, 25.084], [-6.154, 21.617, 25.084], [-0.971, 20.321, 25.084], [-7.45, 26.799, 25.084], [-6.802, 24.208, 25.084], [-5.506, 19.025, 25.084], [-8.097, 29.39, 25.084], [-4.21, 23.56, 25.084], [-2.915, 18.378, 25.084], [-9.393, 24.856, 25.084], [-6.586, 20.105, 27.229], [-1.403, 18.809, 27.229], [-7.881, 25.288, 27.229], [-5.29, 24.64, 27.229], [-3.994, 19.457, 27.229], [-10.473, 25.935, 27.229], [-4.642, 22.048, 27.229], [-3.347, 16.866, 27.229], [-5.938, 27.231, 27.229], [-7.234, 22.696, 27.229], [-2.051, 21.401, 27.229], [-8.529, 27.879, 27.229]]}, "run_times": ["search of a film's placings with PET-MAD (108 atoms): 62 s on 16 vCPUs (AMD EPYC).", "r²SCAN+rVV10 relaxation of a slab, 5 runs (48 to 108 atoms): 44 to 364 s each on 16 vCPUs (AMD EPYC, Intel Xeon).", "r²SCAN+rVV10 levels of a slab (108 atoms): 106 s on 16 vCPUs (AMD EPYC)."]}